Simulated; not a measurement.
{"film": "amorphous In–Zn oxide (In:Zn = 2:1)", "defect": "one added H", "method": "Plane-wave PAW DFT in VASP 6.6.1, with the potentials In_d, Ga_d_GW, Zn, O and H, at 450 eV, in a periodic amorphous cell of about 72 metal atoms, made self-consistent at the one k-point (¼, ¼, ¼). Each run begins with a rough one in PBEsol, which in a charged cell gives a BRMIX warning, as it starts from neutral atoms. Every run is a single point at a structure that r²SCAN relaxed in our DFT code, in a cell that a learned potential had quenched. A defect's structure is a minimum from a search about one site. It needn't be the lowest there, nor its charge the stable one. The cell has one defect for about 100 O, and a uniform background cancels any charge. Its O are matched to the perfect film's by the least movement, which also names any vacant site, and a distance from the defect is from the nearest of that site and its H. r²SCAN and LAK are meta-GGAs, and HSE06 is a screened hybrid. A quadrupole coupling, as NMR sees it, is C_Q = eQV_zz/h, where V_zz is the largest principal value in size of the electric field gradient at the nucleus, with the atoms at rest and no spin. η is that tensor's asymmetry, from 0 to 1, and near 1 the sign of C_Q means little. Q is 2.85783 for ²H, −25.58 for ¹⁷O, 772 for ¹¹⁵In, 107 for ⁷¹Ga and 122 for ⁶⁷Zn, in mb (Pyykkö, Mol. Phys. 116, 1328, 2018), the last good to 8%. The cores are frozen, so their polarisation is left out. The atoms described are any H, any hydroxyl's O, the nearest metal to any H on metal and, where electrons are trapped, the nearby metal or pair of metals whose spheres gain most s electrons in r²SCAN. Beside an H, those must also match the metals that hold the electrons in our DFT code. If that leaves no O or no metal, the most changed one is added, which is that within 4 Å whose 1s level the defect moves most, up or down. In, Ga and Zn count as bonded to O within 2.65, 2.35 and 2.5 Å, and to H within 2.45, 2.2 and 2.25, and H to O within 1.3.", "film's_making": "The film is modelled by 8 cubic, periodic and stoichiometric cells of 168 atoms, with no surface and no hydrogen of their own. A learned potential cooled each from a melt, at 30 K/ps from 1,900 to 700 K, at no pressure. Most compositions were cooled more slowly, but those like this one then tend to crystallise. r²SCAN relaxed the cells to zero pressure, though a cube keeps a shear stress of about 1 GPa, and aged them: it put a vacancy (neutral, and +2) or a proton at each O, or a hydride beside each metal atom, relaxed, undid that and relaxed again, and kept any form that was over 0.04 eV lower with no O–O or metal–metal bond. A wider search can still find lower ones. A sputtered or ALD film isn't made so, and its structure may differ.", "known_errors": "Against PySCF's r²SCAN with all electrons in 11 small molecules, the gradients at In, Ga and Zn were on average 10 to 12% too small with the usual potentials, and 2 to 4% with semicore ones, which free the next s and p shells. With either they were about 4% too small at O, and 3% too large at H. In four cells of amorphous InGaZnO₄, semicore potentials raised In's by 10%, Ga's by 9% and Zn's by 4%. No value here is corrected for that. In five defects' cells with the usual potentials, a cutoff of 600 eV or four k-points moved an element's in r²SCAN by under 1% on average. No larger cell was tried, and no second code has repeated a film.", "lab_check": "Against seven measured couplings of Zn, Ga and O in crystalline oxides and hydroxides, r²SCAN's median miss was 20%, which misses our bar of 15%, LAK's 20% and HSE06's 18%. r²SCAN's were 20 to 26% too small at three Ga, 43% at the one Zn, and up to 17% too large at three O. With semicore potentials, which we tried afterwards, its median miss was 18%. We found none at In or H, or in a film.", "series": "Quadrupole couplings: added H atoms in amorphous In–Zn oxide (In:Zn = 2:1)", "cell": {"name": "cell 6, site 77", "atoms_with_no_defect": "In48 Zn24 O96", "side_Å": 13.01, "film's_density_g/cm³": 6.48}, "charge": "−1", "hydrogen_is": "H on metal", "atoms_within_4_Å_of_the_defect_or_described_below,_by_their_numbers_in_this_cell,_xyz_in_Å": "H 168: 0.00 0.00 0.00; Zn 71: 0.50 -1.58 -0.52; In 41: -1.43 1.08 -0.46; O 77: -1.00 -1.73 -1.74; O 113: 2.25 1.40 -0.83; Zn 49: 1.68 0.33 -2.26; O 85: -0.65 0.10 2.77; Zn 51: 1.25 2.68 0.21; O 131: -0.40 2.87 -0.78; O 96: 2.41 -0.55 1.96; O 126: 1.77 -1.65 -2.14; O 148: -3.22 -0.04 -0.39; O 100: 1.59 -2.91 0.36; O 143: 0.99 2.51 2.10; Zn 69: 3.37 0.43 0.48; O 102: -1.73 -2.54 1.56; Zn 67: 1.28 -2.35 2.19; O 76: -2.41 2.30 1.07; O 141: 0.20 0.34 -3.53; O 119: -2.30 1.25 -2.47; In 40: 1.33 0.67 3.38; In 45: -1.18 2.24 2.84; Zn 52: -1.27 -1.62 3.25; In 19: -3.39 -1.84 0.60", "about_this_form": ["This form came from a search for H on metal, which usually isn't the lowest at this charge: in r²SCAN a hydroxyl beside a metal–metal bond is often lower.", "The film doesn't go back once this defect is undone, so its changes include a lasting rearrangement."], "nuclei": [{"nucleus": "²H of atom 168", "is": "an H on metal", "neighbours_(and_how_many_O_each_metal_has)": "Zn at 1.74 Å (3 O), In at 1.85 Å (4 O); nearest O at 2.65 and 2.78 Å", "C_Q_MHz": {"r²SCAN": 0.063, "LAK": 0.064, "HSE06": 0.065}, "η": {"r²SCAN": 0.26, "LAK": 0.26, "HSE06": 0.25}}, {"nucleus": "¹⁷O of atom 102", "is": "the most changed O within 4 Å", "neighbours_(and_how_many_O_each_metal_has)": "Zn at 1.94 Å (4 O), Zn at 1.98 Å (4 O), In at 2.04 Å (5 O)", "from_the_defect_Å": 3.44, "in_the_perfect_film": "Zn at 2.01 Å (4 O), Zn at 2.05 Å (4 O), In at 2.08 Å (5 O), Zn at 2.11 Å (4 O)", "moved_from_there_Å": 0.16, "in_the_perfect_film_in_r²SCAN": {"C_Q_MHz": -3.06, "η": 0.31}, "C_Q_MHz": {"r²SCAN": 4.76, "LAK": 4.38, "HSE06": 5.01}, "η": {"r²SCAN": 0.74, "LAK": 0.78, "HSE06": 0.76}}, {"nucleus": "⁶⁷Zn of atom 71", "is": "the nearest metal to an H on metal", "neighbours": "O at 1.93, 1.94 and 2.06 Å; H at 1.74 Å; nearest metal Zn at 2.85 Å", "from_the_defect_Å": 1.74, "in_the_perfect_film": "O at 1.87, 1.98, 2.08 and 2.11 Å; nearest metal Zn at 2.71 Å", "moved_from_there_Å": 0.98, "in_the_perfect_film_in_r²SCAN": {"C_Q_MHz": -25.7, "η": 0.91}, "C_Q_MHz": {"r²SCAN": -24.8, "LAK": -25.1, "HSE06": -25.8}, "η": {"r²SCAN": 0.49, "LAK": 0.51, "HSE06": 0.48}}], "other_atoms_within_4_Å": {"columns": "the atom (and its neighbours), its distance from the defect in Å, C_Q in MHz in the perfect film in r²SCAN, the same here in r²SCAN, LAK and HSE06, and η here in r²SCAN", "rows": ["In 41 (4 O and 1 H, was 5 O) 1.85 -193 197 197 208 0.88", "O 77 (In3Zn, was InZn2) 2.65 -4.58 -2.12 -2.01 -2.11 0.72", "O 113 (InZn3) 2.78 1.22 1.82 1.73 1.85 0.95", "Zn 49 (4 O, was 5 O) 2.84 -19.9 24.6 25.0 25.1 0.90", "O 85 (In2Zn) 2.85 4.50 5.01 4.72 5.19 0.39", "Zn 51 (4 O) 2.97 -17.1 21.5 21.9 21.9 0.56", "O 131 (In2Zn, was In2Zn2) 3.00 -2.40 2.76 2.58 2.89 0.74", "O 96 (In2Zn2) 3.16 -2.16 -1.95 -1.89 -1.92 0.53", "O 126 (InZn3, was In2Zn2) 3.23 4.07 1.96 1.89 1.99 0.92", "O 148 (In4) 3.24 2.10 1.95 1.75 2.14 0.13", "O 100 (In2Zn2) 3.34 5.73 4.72 4.42 4.96 0.40", "O 143 (In3Zn) 3.42 2.90 2.70 2.50 2.86 0.94", "Zn 69 (4 O) 3.43 -12.7 14.0 14.3 14.1 0.75", "Zn 67 (4 O) 3.46 -22.0 -25.7 -26.1 -27.3 0.14", "O 76 (In4) 3.50 -2.08 -2.60 -2.45 -2.73 0.34", "O 141 (InZn3) 3.56 4.08 3.25 3.12 3.34 0.15", "O 119 (In3Zn) 3.60 2.25 3.01 2.82 3.21 0.79", "In 40 (6 O) 3.69 187 176 173 188 0.62", "In 45 (6 O) 3.81 -174 -171 -169 -178 0.64", "Zn 52 (4 O) 3.85 -29.7 25.9 26.3 26.4 0.88", "In 19 (5 O) 3.91 165 246 244 259 0.44"]}, "run_times": ["r²SCAN ground state, with core levels and field gradients, in VASP, 2 runs (168 to 169 atoms): 589 to 798 s each on 16 vCPUs (AMD EPYC, Intel Xeon).", "LAK ground state, with core levels and field gradients, in VASP (169 atoms): 737 s on 16 vCPUs (AMD EPYC).", "HSE06 ground state, with core levels and field gradients, in VASP (169 atoms): 2,695 s on 16 vCPUs (Intel Xeon)."]}